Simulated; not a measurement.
{"formula": "AgNiInF6", "space_group": "P-31c", "property": "magnetic ground state among collinear orders", "method": {"name": "r²SCAN+U (U = 2.4 eV on Ni)", "program": "dft", "known_error": "On oxides and halides with a U in our tests, it told rightly whether a magnet has a net moment or is an antiferromagnet in 158 of 184, missed measured ordered moments by 0.3 μB on average, and gave an order to 10 of 11 that really have none. Its competing phases and elements may have used one too. Put on one zero, their energies agreed within 0.13 meV per atom in nine of ten, but about one magnetic run in fifty ended in another state."}, "notes": ["The moments are spins alone, and a site's is that within a sphere whose radius is about 0.4 of its atom's shortest bond.", "In our tests on five chlorides and bromides, the gap in r²SCAN with a U was up to 1.5 eV too narrow. We have tested no fluoride, whose gap may be several eV too narrow."], "caution": "Some of these results are doubtful; see the notes after them.", "values": {"magnetic_order": "antiferromagnetic", "kind_of_order_is_decided_in_this_method": false, "net_moment_μB_per_formula_unit": 0.0, "site_moments_μB": {"Ni": [1.75, -1.75]}, "list_of_orders": [{"order": "the ground state's order (spins opposed in none of the Ni–Ni pairs at 5.47 Å and all at 5.94 Å)", "energy_meV_per_magnetic_atom": -0.1}, {"order": "spins opposed in 2/3 of the Ni–Ni pairs at 5.47 Å and 2/3 at 5.94 Å", "energy_meV_per_magnetic_atom": -0.1}, {"order": "spins opposed in 2/3 of the Ni–Ni pairs at 5.47 Å and half at 5.94 Å", "energy_meV_per_magnetic_atom": -0.1}, {"order": "spins opposed in 2/3 of the Ni–Ni pairs at 5.47 Å and 1/3 at 5.94 Å", "energy_meV_per_magnetic_atom": -0.1}, {"order": "parallel spins", "energy_meV_per_magnetic_atom": 0}]}, "structure": {"cell": {"a": 5.473, "c": 10.052}, "sites": [["Ag", "2b", 0, 0, 0], ["Ni", "2c", "1/3", "2/3", 0.25], ["In", "2d", "2/3", "1/3", 0.25], ["F", "12i", 0.0103, 0.3723, 0.1417]], "relaxed_in": "r²SCAN+U (U = 2.4 eV on Ni)", "starting_structure": "a calculated one from the Alexandria database"}, "ground_state": {"method": "r²SCAN+U", "program": "dft", "energy_above_hull_meV_per_atom": 39}, "notes_on_the_results": {"notes": ["By their coarse meshes of k-points, the list's energies can be several meV off.", "The lowest orders that were compared lie within 1 meV per magnetic atom of each other, so in this method the crystal would order only below about 10 K, if at all, unless other pairs of spins couple more strongly.", "The magnetic order is undecided, since the lowest states are too close to rank with confidence. One of them has a net moment of 2.0 μB per formula unit, and the values are for another. Spins are parallel out to 5.47 Å, and opposed in all of the Ni–Ni pairs at 5.94 Å and in all at 8.07 Å. The spins form alternating (001) layers, 5.0 Å apart.", "This is the lowest state found from seven collinear starts. The list's distances and energies, per Ni, are from rougher runs with fewer k-points, on the structure relaxed from parallel spins. With the full k-points, and relaxed only where that promised a gain, this state lies 0.1 meV per Ni below parallel spins. Relaxing this order promised next to no gain, so its structure is the one to which the parallel start relaxed. The gap depends on the order: in r²SCAN+U and on the same k-points, another state, with a net moment of 2.0 μB per formula unit, has a gap that is 0.06 eV narrower. The list leaves out further states, from −0.1 up."]}}